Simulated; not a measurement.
{"formula": "Zr2TiCo3", "space_group": "Imma", "property": "magnetic ground state among collinear orders", "method": {"name": "r²SCAN", "program": "dft", "known_error": "On metals of V to Ni other than oxides and halides in our tests, it told rightly whether a magnet has a net moment or is an antiferromagnet in 82 of 96, made strong magnets' net moments 14% too large on average, and gave moments to 13 of 22 that have no magnetic order. Its competing phases and elements may have used any of our builds. Put on one zero, their energies agreed within 0.13 meV per atom in nine of ten, but about one magnetic run in fifty ended in another state."}, "notes": ["The moments are spins alone, and a site's is that within a sphere whose radius is about 0.4 of its atom's shortest bond.", "A label such as Zr1 counts that element's sites, in the structure's order.", "The polarisation is averaged over about 0.1 eV.", "Moments that are too large can reverse the polarisation's sign, as they do in iron.", "r²SCAN puts the magnetic metals Cr, Fe and Co too low in energy beside many of their compounds, so one that has been made can seem unstable, most of all where that element is among its competing phases.", "In our tests r²SCAN made most magnetic metals' net moments too large, a few by over half. A weak moment can be several times too large, and even a large one may not be real."], "caution": "Some of these results are doubtful; see the notes after them.", "values": {"magnetic_order": "ferromagnetic", "kind_of_order_is_decided_in_this_method": true, "net_moment_μB_per_formula_unit": 2.9, "magnetisation_T": 0.36, "site_moments_μB": {"Zr1": -0.18, "Zr2": -0.18, "Ti": -0.32, "Co1": 1.45, "Co2": 1.48}, "spin_polarisation_at_fermi_level_percent": 56, "list_of_orders": [{"order": "parallel spins", "energy_meV_per_magnetic_atom": 0}, {"order": "spins opposed in half of the Co2–Co2 pairs at 2.95 Å, none at 3.04 Å and none of the Co1–Co2 pairs at 4.39 Å", "energy_meV_per_magnetic_atom": 24}, {"order": "spins opposed in none of the Co2–Co2 pairs at 2.95 Å, all at 3.04 Å and all of the Co1–Co2 pairs at 4.39 Å", "energy_meV_per_magnetic_atom": 41}, {"order": "spins opposed in all of the Co2–Co2 pairs at 2.95 Å, none at 3.04 Å and none of the Co1–Co2 pairs at 4.39 Å", "energy_meV_per_magnetic_atom": 77}]}, "structure": {"cell": {"a": 4.421, "b": 6.302, "c": 13.342}, "sites": [["Zr", "4e", 0, 0.25, 0.1661], ["Zr", "4e", 0, 0.25, 0.5038], ["Ti", "4e", 0, 0.25, 0.8299], ["Co", "4a", 0, 0, 0], ["Co", "8h", 0, 0.016, 0.6716]], "relaxed_in": "r²SCAN", "starting_structure": "a calculated one from the Alexandria database"}, "ground_state": {"method": "r²SCAN", "program": "dft", "energy_above_hull_meV_per_atom": 32}, "notes_on_the_results": {"notes": ["By their coarse meshes of k-points, the list's energies can be several meV off.", "The opposed moments on Ti are too small to count in the order's name, and over 0.5 μB they would make it ferrimagnetic.", "This is the lowest state found from 17 collinear starts. The list's distances and energies, per Co, are from rougher runs with fewer k-points, on the structure relaxed from parallel spins. With the two compared states relaxed and with the full k-points, the best other state lies 18.3 meV per Co higher. The best other state turns over less often than the simplest orders do, as with two layers up and two down, or unevenly, as with one spin in four. Against parallel spins, the lowest of the simplest lies at +72 meV per Co with the full k-points. The list leaves out further states, from +72 up."]}}